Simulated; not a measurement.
{"formula": "NH4FrF2", "space_group": "Pnma", "property": "refractive index and optical absorption", "method": {"name": "r²SCAN by independent particles, moved to HSE06's gap, without excitons, local fields, phonons or spin–orbit coupling", "program": "dft", "known_error": "In our tests on 54 crystals with direct gaps over 1.2 eV, it missed the refractive index measured below the gap by 3% on average, while Abbe numbers were about a quarter too high, and absorption near the edge was often only half the measured."}, "notes": ["The onsets rest on HSE06's gap, which is too narrow in such halides, and leave out excitons, which lower a real edge and so take back part of that error. In our tests on five, that gap lay from 1.5 eV under the measured edge of absorption to 0.3 above it.", "The remaining notes are on the crystal's structure and ground state.", "Nearly all the compounds of Fr from which the hull is built are copies of like elements' compounds, so a missing competing phase is likelier than usual.", "The gap in r²SCAN is typically 20 to 30% too narrow, by our tests.", "With spin–orbit coupling a gap in r²SCAN is usually too narrow, so it needn't be nearer the real one than the gap without."], "caution": "Some of these results are doubtful; see the notes after them.", "values": {"refractive_index_at_long_wavelengths": 1.5, "electronic_permittivity": 2.24, "refractive_index_at_589_nm": 1.51, "refractive_index_at_589_nm_by_polarisation": {"along a": 1.5, "along b": 1.51, "along c": 1.51}, "birefringence_at_long_wavelengths": 0.012, "birefringence_at_589_nm": 0.013, "abbe_number": 80, "onset_of_direct_absorption_at_1_per_μm_eV": 7.55, "onset_above_band_gap_eV": 0.35, "onset_of_direct_absorption_at_10_per_μm_eV": 8.38, "direct_absorption_at_589_nm_per_μm": 0, "efficiency_of_an_ideal_solar_cell_0.5_μm_thick_by_direct_absorption_percent": 0.0}, "structure": {"cell": {"a": 7.297, "b": 4.224, "c": 13.788}, "sites": [["Fr", "4c", 0.1156, 0.25, 0.1422], ["N", "4c", 0.3534, 0.25, 0.8901], ["H", "4c", 0.2601, 0.25, 0.8321], ["H", "4c", 0.482, 0.25, 0.8585], ["H", "8d", 0.1702, 0.5479, 0.4323], ["F", "4c", 0.1301, 0.25, 0.7395], ["F", "4c", 0.2521, 0.25, 0.4931]], "relaxed_in": "r²SCAN", "starting_structure": "a guess, made by putting other elements into another crystal's structure, with its cell estimated from like compounds, by learned potentials and a fit to DFT's volumes"}, "ground_state": {"method": "r²SCAN", "program": "dft", "energy_above_hull_meV_per_atom": 0, "magnetic_order": "none"}, "notes_on_the_results": {"notes": ["Every transition is moved up by 1.22 eV, which makes the least direct gap 7.34 eV, as in HSE06. The band gap in HSE06 is 7.20 eV, and without phonons nothing is absorbed between the two.", "The transition across r²SCAN's least direct gap, at Γ, is forbidden or nearly so: its Kane energy 2|p|²/m is under 0.01 eV. The first transition at that point whose mean Kane energy is 1 eV or more lies 0.22 eV higher.", "The polarisations' onsets lie close together: their spread, from where one reaches 1 per μm to where all do, is 0.04 eV.", "Up to 14 eV, the mean ε₂, smoothed by 0.1 eV, has peaks of 1.7 at 11.4 eV and 3.1 at 13.3 eV.", "Spin–orbit coupling, which is left out, narrows the least direct gap by 0.26 eV, and may move the onsets by as much."]}, "run_times": {"this_property": ["HSE06 single point with band energies (32 atoms, 18 k-points, bands at 6 k-points): 22 s on 32 vCPUs (Intel Xeon).", "r²SCAN single point with independent-particle optics, 2 runs (32 atoms, 48 k-points): 66 s (1 k-point for the optics, 64 empty bands) and 18 min (99 empty bands, k·p interpolation between the k-points) on 4 vCPUs (Intel Xeon).", "Together these used 89 vCPU-minutes."]}}